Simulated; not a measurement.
{"formula": "LiCe2AgO2Te2", "space_group": "P-4m2", "property": "magnetic ordering temperature, exchange couplings and magnons", "method": {"name": "r²SCAN linear response, with a classical Monte Carlo", "program": "The DFT code and UppASD 6.0.2", "known_error": "Our tests had too few crystals with such spins to give its error."}, "notes": ["These values belong to the calculated collinear order, which may well not be the real one, and another order would have others.", "The spins are turned slightly, with all the electrons free to relax, and the energy is mapped on E = −Σ J e·e over pairs of unit vectors, so a positive J favours parallel spins.", "The response is on a k-mesh of 54 points, with 332 empty bands and a smearing of 0.05 eV.", "The Curie–Weiss temperature is much rougher than an ordering temperature, and can have the wrong sign where couplings compete.", "With the same couplings, quantum spins S would have mean-field and Curie–Weiss temperatures (S + 1)/S times as large as these classical ones.", "The remaining notes are on the crystal's structure and ground state.", "r²SCAN leaves the 4f electron of trivalent Ce at the Fermi level, which can make an insulator a metal. A partly filled 4f shell has several states in r²SCAN, and a calculation can end in one that is up to 0.1 eV per atom above the lowest.", "Beside the open 4f shell of trivalent Ce, Eu or Yb, the gap in r²SCAN usually opens at the 4f levels, and was 4 to 8 times too narrow in our tests on five oxides.", "r²SCAN can choose the wrong magnetic order, or give one to a crystal that really has none."], "caution": "Some of these results are doubtful; see the notes after them.", "structure": {"cell": {"a": 4.201, "c": 9.769}, "sites": [["Li", "1a", 0, 0, 0], ["Ag", "1b", 0.5, 0.5, 0], ["Ce", "2g", 0, 0.5, 0.3838], ["O", "1c", 0.5, 0.5, 0.5], ["O", "1d", 0, 0, 0.5], ["Te", "2g", 0, 0.5, 0.8076]], "relaxed_in": "r²SCAN", "starting_structure": "a calculated one from the Open Quantum Materials Database"}, "values": {"curie_temperature_K": null}, "ground_state": {"method": "r²SCAN", "program": "dft", "energy_above_hull_meV_per_atom": 4, "magnetic_order": "ferromagnetic", "kind_of_order_is_decided_in_this_method": false}, "notes_on_the_results": {"notes": ["Because of the f moments of Ce, none of the figures below is given as a value.", "In this calculation it is an insulator. Its spins are Ce 1.00 μB, with what they induce around them. Spin–orbit coupling is left out, and the functional describes the f moments of Ce badly, so what follows may be far from the truth.", "The chief couplings in meV, each with the first atom's number of such neighbours: Ce–Ce +0.46 (3 at 3.74 Å), +0.15 (1 at 3.74 Å), +0.31 (1 at 4.20 Å), +0.17 (1 at 4.20 Å), −0.01 (2 at 4.20 Å), +0.04 (2 at 5.94 Å), 0.00 (2 at 5.94 Å).", "All of one atom's couplings add up to: Ce +2.15 meV. The model fades them out between 7 and 14 Å, and each sum is of the faded ones, though the chief couplings are given whole. Pairs that the crystal's symmetry relates have different couplings in this order, which no Heisenberg model on a rigid lattice would give. The couplings are therefore averaged for all but the magnons, and then add up to: Ce +2.15 meV.", "In the model this order is stable against every small turn, so no spiral, canting or other order lies lower.", "In a classical Monte Carlo (UppASD) it orders at 5.2 K, against 8.3 K in mean field. The Curie–Weiss temperature is +8.3 K for these classical spins.", "Magnons, by UppASD's linear spin-wave theory without anisotropy: their band is 6.9 meV wide, and the stiffness D of ħω = Dq² is 8.5 meV Å², the geometric mean of three principal values that run from 3.8 to 13. That is an exchange stiffness A of 0.04 pJ/m.", "In our tests this response put near neighbours' couplings up to about 4 meV too far in favour of the order that it started from. With couplings as weak as these, that can decide whether the order is stable, and raise its temperature and its magnons' energies and speeds.", "The remaining notes are on the crystal's structure and ground state.", "The magnetic order is undecided, since no other order was obtained on this structure.", "A distortion to a lower symmetry shifts atoms by up to 0.01 Å, which is averaged out in the structure that is given."]}, "run_times": {"this_property": ["r²SCAN single point (32 atoms, 36 k-points, spin-polarised, light settings): 10 min on 16 vCPUs (Intel Xeon).", "r²SCAN single point with exchange couplings (32 atoms, 54 k-points, spin-polarised): 41 min on 32 vCPUs (Intel Xeon).", "UppASD, classical Heisenberg Monte Carlo temperature scan with the model's ground state and spin waves (8 spins and 584 couplings per cell, supercells of some thousands of spins): 45 s on 16 vCPUs (AMD EPYC).", "Together these used 25 vCPU-hours."]}}